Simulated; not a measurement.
{"formula": "CsNa2NpF6", "space_group": "R3", "property": "refractive index and optical absorption", "method": {"name": "r²SCAN by independent particles, moved to HSE06's gap, without excitons, local fields, phonons or spin–orbit coupling", "program": "dft", "known_error": "We have no test on magnets, and in our tests on 54 other crystals with direct gaps over 1.2 eV, it missed the refractive index measured below the gap by 3% on average."}, "notes": ["In a magnet one shift for all transitions is crude, and those within an ion's own shell, which colour many such crystals, are missing. With Np, spin–orbit coupling could lower the edge by anything from almost nothing to about 1.2 eV, and no value from this spectrum is corrected for that. If p, d or f levels of Np form a band edge, spin–orbit coupling mixes them, which can brighten a weak or forbidden transition, though not one that parity forbids, and can shrink the spread between polarisations. r²SCAN misplaces the f levels of Np, so the transitions from or to them are unreliable.", "Spin–orbit coupling, which is left out, splits a partly filled f shell, and may change the gap and this spectrum markedly.", "The onsets share the error of HSE06's gap. We have no test on such magnets, and in our tests on four magnetic dioxides of actinides HSE06 missed the measured gap by 0.3 eV on average.", "Coordinates of k are in the reciprocal axes of the conventional cell.", "The remaining notes are on the crystal's structure and ground state.", "A partly filled 5f shell has several states in r²SCAN, and a calculation can end in one that is up to 0.1 eV per atom above the lowest, with another gap and another ranking of the magnetic orders.", "The ground state's moments on neptunium are the spins alone, without the orbital moments that spin–orbit coupling brings. The real moments on neptunium, and their order, may be quite different, or they may vanish.", "r²SCAN puts the filled 5f levels of neptunium too high and the empty ones too low, so the real gap may be much wider than r²SCAN's, as it was by 1.5 to 2 eV in our tests of three dioxides.", "With spin–orbit coupling a gap in r²SCAN is usually too narrow, so it needn't be nearer the real one than the gap without.", "r²SCAN can choose the wrong magnetic order, or give one to a crystal that really has none."], "caution": "The crystal's structure or ground state is in some doubt; see the notes after the results.", "structure": {"cell": {"a": 6.119, "c": 15.954}, "sites": [["Cs", "3a", 0, 0, 0], ["Na", "3a", 0, 0, 0.2347], ["Na", "3a", 0, 0, 0.7429], ["Np", "3a", 0, 0, 0.5304], ["F", "9b", 0.0009, 0.6426, 0.484], ["F", "9b", 0.1553, 0.3671, 0.3034]], "relaxed_in": "r²SCAN", "starting_structure": "a calculated one from the Alexandria database"}, "values": {"refractive_index_at_long_wavelengths": 1.51, "electronic_permittivity": 2.28, "refractive_index_at_589_nm": 1.52, "refractive_index_at_589_nm_by_polarisation": {"across c": 1.52, "along c": 1.53}, "birefringence_at_long_wavelengths": 0.008, "birefringence_at_589_nm": 0.012, "abbe_number": 44, "onset_of_direct_absorption_at_1_per_μm_eV": 3.52, "onset_above_band_gap_eV": 0.24, "onset_of_direct_absorption_at_10_per_μm_eV": 5.3, "direct_absorption_at_589_nm_per_μm": 0, "efficiency_of_an_ideal_solar_cell_0.5_μm_thick_by_direct_absorption_percent": 0.9}, "ground_state": {"method": "r²SCAN", "program": "dft", "energy_above_hull_meV_per_atom": 62, "magnetic_order": "ferromagnetic", "kind_of_order_is_decided_in_this_method": false}, "notes_on_the_results": {"notes": ["Every transition is moved up by 1.43 eV, which makes the least direct gap 3.33 eV, as in HSE06. The band gap in HSE06 is 3.28 eV, and without a phonon or the flip of a spin nothing is absorbed between the two.", "The transition across r²SCAN's least direct gap, at the zone-boundary point k = (0, 0, 1.5), is forbidden or nearly so: its Kane energy 2|p|²/m is under 0.01 eV. No transition at that point up to 3.0 eV higher has a mean Kane energy of 1 eV.", "Some polarisation reaches 1 per μm at 3.33 eV, and at 3.52 eV all of them do, a spread of 0.20 eV. By axis, it is first reached at 3.51 eV across c and 3.33 eV along c. In between, the strongest absorption falls back to 0.02 per μm, at 3.44 eV.", "Up to 10 eV, the mean ε₂, smoothed by 0.1 eV, has peaks of 0.94 at 5.5 eV and 0.21 at 7.1 eV.", "The remaining notes are on the crystal's structure and ground state.", "The magnetic order is undecided, since the lowest states are too close to rank with confidence."]}, "run_times": {"this_property": ["HSE06 single point with band energies, 2 runs (10 atoms, 50 k-points, bands at 3 k-points, spin-polarised): 90 s to 2.3 min each on 16 vCPUs (Intel Xeon).", "PBEsol+U single point, 2 runs (10 atoms, 16 k-points, spin-polarised): 7 to 27 s each on 4 vCPUs (Intel Xeon).", "PBEsol+U search for the lowest filling of the orbitals (10 atoms, 16 k-points, spin-polarised, light settings): 48 s on 4 vCPUs (Intel Xeon).", "r²SCAN single point with independent-particle optics, 2 runs (10 atoms, 8×8×8 k-mesh, spin-polarised): 91 s (1 k-point for the optics, 28 empty bands) and 5.9 min (48 empty bands, k·p interpolation between the k-points) on 16 vCPUs (Intel Xeon).", "Together these used 3.1 vCPU-hours."]}}